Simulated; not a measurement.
{"material": "3 layers of WSe₂, stacked as AbA CaC AbA", "series": ["3 layers of WSe₂: the stacking changes", "WSe₂ in alternating (ABA) stacking: the number of layers changes"], "method": "Plane-wave PAW DFT in VASP, with static nuclei and a dipole correction, for a free-standing stack. It's relaxed in r²SCAN+rVV10 at 380 eV and 12×12 k-points, and again in each of rev-vdW-DF2, optB86b-vdW and LDA, on that method's own lattice. The lattice is the lone layer's. HSE06-D3(BJ) gives single points on the r²SCAN+rVV10 structures, at 350 eV and 9×9 k-points. Levels are generalised Kohn–Sham ones, on the mesh and the lines of symmetry, or for HSE06 on its mesh and at the main method's edges and valleys. Spin–orbit coupling is left out unless it's named, and starts with spin were tried in r²SCAN+rVV10. Each layer's type of structure is assumed, and it may never have been made in that form. The stacking is chosen, and keeps its threefold symmetry. It needn't be the lowest. The FFT grids are set by hand, so that compared runs share them, and VASP warns wherever one is under its accurate size.", "definitions": "A stacking's letters are its planes' sites from the bottom, with capitals for the anions and a space between layers. Two layers are parallel if the sites run the same way from the first plane of each to its second. The binding energy is against the layers alone on the same lattice, per area of one interface, and a spacing is between the facing planes of atoms. The potential's step is the electrostatic potential in the vacuum above less that below, and so is positive where the dipole points up. An electron's vacuum level is that much higher below than above. The polarisation is the dipole per area, which is ε₀ times the step. The moved electrons are those that cross the middle of a gap as the layers are put together.", "known_errors": ["Against measurements, r²SCAN+rVV10's mean absolute error, as a share of their mean, is 16% for the steps of BN's and four dichalcogenides' parallel stacks of 2 to 6 layers (chiefly Wang et al., arXiv:2108.07659, and Cao et al., arXiv:2407.20303; 14 values, mostly too low; 18% in changes between like cases, with 13 of 16 the right way; mark met); 0.3% for hexagonal layers' lattice constants, against their bulk crystals' (11 values, mostly too high; 2.2% in changes between like cases, with 53 of 53 the right way; mark met); 1.6% for the distances between layers' middles, against their bulk crystals' (13 values, mostly too high; 3.4% in changes between like cases, with 67 of 67 the right way; mark met). The marks are our own, and were set beforehand.", "r²SCAN+rVV10's steps are 10% off measured ones in bilayers and 20% in thicker stacks, for BN and dichalcogenides. It puts MoS₂'s above those of WS₂, MoSe₂ and WSe₂, where the one study of all four puts it lowest.", "The LDA has no long-range dispersion. Its binding energies in an early sample of bilayers differ from r²SCAN+rVV10's by 34% (144 cases, mostly below, and 50% at worst).", "Band edges and gaps weren't checked against measurements. These methods' gaps, HSE06's included, are usually under a free layer's quasiparticle gap."], "layers": [{"layer": "WSe₂", "structure": "trigonal prismatic (H)", "r²SCAN+rVV10": {"own_lattice_constant_A": 3.303, "strain_percent": 0.0, "size_of_its_own_step_V": 0.0}}], "each_layer_against_the_one_below": ["parallel", "parallel"], "lattice_constant_A": {"r²SCAN+rVV10": 3.303, "rev-vdW-DF2": 3.299, "optB86b-vdW": 3.297, "LDA": 3.252}, "binding_energy_meV_per_A2": {"r²SCAN+rVV10": 21.63, "LDA": 12.47}, "spacings_from_the_bottom_A": {"r²SCAN+rVV10": [3.281, 3.281], "rev-vdW-DF2": [3.185, 3.185], "optB86b-vdW": [3.198, 3.198], "LDA": [3.083, 3.083]}, "potential's_step_mV": {"r²SCAN+rVV10": 0.0, "rev-vdW-DF2": 0.0, "optB86b-vdW": 0.0, "LDA": 0.0, "HSE06-D3(BJ)": 0.0}, "methods_agree_on_its_sign": "too small to tell", "polarisation_pC_per_m": {"r²SCAN+rVV10": 0.0, "rev-vdW-DF2": 0.0, "optB86b-vdW": 0.0, "LDA": 0.0, "HSE06-D3(BJ)": 0.0}, "rise_of_the_mean_potential_at_the_atoms_from_each_layer_to_the_next_mV": {"r²SCAN+rVV10": [53.2, -53.2], "rev-vdW-DF2": [60.8, -60.8], "rev-vdW-DF2 with spin–orbit coupling": [59.7, -59.7], "optB86b-vdW": [57.2, -57.2], "LDA": [75.9, -75.9], "HSE06": [50.5, -50.5]}, "electrons_moved_up_across_each_gap_1e12_per_cm2": {"r²SCAN+rVV10": [-1.5, 1.5]}, "gap_eV": {"r²SCAN+rVV10": 1.374, "rev-vdW-DF2": 1.176, "rev-vdW-DF2 with spin–orbit coupling": 0.981, "optB86b-vdW": 1.202, "LDA": 1.107, "HSE06": 1.774}, "valence_and_conduction_edges_against_the_vacuum_above_eV": {"r²SCAN+rVV10": [-5.153, -3.779], "rev-vdW-DF2": [-5.168, -3.992], "rev-vdW-DF2 with spin–orbit coupling": [-5.076, -4.096], "optB86b-vdW": [-5.131, -3.929], "LDA": [-5.157, -4.05], "HSE06": [-5.33, -3.555]}, "their_places": {"r²SCAN+rVV10": ["Γ, with 22%, 56% and 22% on the layers from the bottom", "0.53 of the way from Γ to K, with 22%, 55% and 22% on the layers from the bottom"], "rev-vdW-DF2 with spin–orbit coupling": ["K, with 49%, 1% and 49% on the layers from the bottom", "0.56 of the way from Γ to K, with 22%, 55% and 22% on the layers from the bottom"], "HSE06": ["Γ, with 22%, 56% and 22% on the layers from the bottom", "0.53 of the way from Γ to K, with 23%, 54% and 23% on the layers from the bottom"]}, "r²SCAN+rVV10_structure": {"cell_A": [[2.8606, -1.6516, 0.0], [2.8606, 1.6516, 0.0], [0.0, 0.0, 31.0]], "fractional_positions": {"Se": "0.0000 0.0000 0.2328; 0.0000 0.0000 0.3404; 0.6667 0.6667 0.4462; 0.6667 0.6667 0.5538; 0.0000 0.0000 0.6596; 0.0000 0.0000 0.7672", "W": "0.3333 0.3333 0.2866; 0.0000 0.0000 0.5000; 0.3333 0.3333 0.7134"}}, "run_times": ["r²SCAN+rVV10 relaxation in VASP, 3 runs (3 atoms): 64 to 112 s each on 8 vCPUs (AMD EPYC).", "r²SCAN+rVV10 relaxation in VASP (9 atoms): 308 s on 16 vCPUs (AMD EPYC).", "r²SCAN+rVV10 single point and bands in VASP (9 atoms): 218 s on 16 vCPUs (AMD EPYC).", "rev-vdW-DF2 relaxation in VASP, 3 runs (3 to 9 atoms): 59 to 229 s each on 8 vCPUs (AMD EPYC).", "rev-vdW-DF2 single point and bands in VASP (9 atoms): 75 s on 16 vCPUs (AMD EPYC).", "rev-vdW-DF2 single point and bands with spin–orbit coupling in VASP (9 atoms): 247 s on 32 vCPUs (AMD EPYC).", "optB86b-vdW relaxation in VASP, 3 runs (3 to 9 atoms): 62 to 287 s each on 8 vCPUs (AMD EPYC, Intel Xeon).", "optB86b-vdW single point and bands in VASP (9 atoms): 104 s on 16 vCPUs (AMD EPYC).", "LDA relaxation in VASP, 3 runs (3 to 9 atoms): 25 to 182 s each on 8 vCPUs (AMD EPYC, Intel Xeon).", "LDA single point and bands in VASP (9 atoms): 104 s on 16 vCPUs (AMD EPYC).", "r²SCAN+rVV10 single points with spin in VASP (9 atoms): 1,168 s on 16 vCPUs (AMD EPYC).", "r²SCAN+rVV10 single points of the layers, together and alone, in VASP (9 atoms): 238 s on 16 vCPUs (AMD EPYC).", "HSE06-D3(BJ) single point in VASP (9 atoms): 1,679 s on 32 vCPUs (Intel Xeon)."]}